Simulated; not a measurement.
{"formula": "Ba2Pt4AuAs3", "space_group": "P-4m2", "property": "electric field gradients and quadrupole couplings", "method": {"name": "r²SCAN", "program": "dft", "known_error": "These runs use's own PAW data, which differ from the ground state's."}, "notes": ["The gradients are for atoms at rest. Vzz is the tensor's principal value of largest size. A coupling is the size of eQVzz/h, for the isotope's tabulated quadrupole moment Q (Stone, IAEA, INDC(NDS)-0833, 2021). A site's number counts its element's sites in the structure's order.", "Spin–orbit coupling is left out, which can move the gradients at and beside Pt and Au. In our tests it moved some heavy elements' by next to nothing, and Bi's in Bi₂Se₃ by over half."], "caution": "Some of these results are doubtful; see the notes after them.", "values": {"sites": {"Ba": {"Vzz_1e21_V_per_m2": -1.27, "asymmetry": 0.34, "isotope": "137Ba", "quadrupole_coupling_size_MHz": 7.27, "highest_NQR_line_MHz": 3.7}, "Pt1": {"Vzz_1e21_V_per_m2": null}, "Pt2": {"Vzz_1e21_V_per_m2": null}, "Pt3": {"Vzz_1e21_V_per_m2": null}, "Au": {"Vzz_1e21_V_per_m2": 9.66, "asymmetry": 0.0, "Vzz_axis": "along c", "isotope": "197Au", "quadrupole_coupling_size_MHz": 128, "highest_NQR_line_MHz": 63.9}, "As1": {"Vzz_1e21_V_per_m2": -8.21, "asymmetry": 0.0, "isotope": "75As", "quadrupole_coupling_size_MHz": 61.7, "highest_NQR_line_MHz": 30.9}, "As2": {"Vzz_1e21_V_per_m2": -1.98, "asymmetry": 0.64, "isotope": "75As", "quadrupole_coupling_size_MHz": 14.9, "highest_NQR_line_MHz": 7.92}}}, "structure": {"cell": {"a": 4.618, "c": 10.028}, "sites": [["Ba", "2g", 0, 0.5, 0.2541], ["Pt", "1a", 0, 0, 0], ["Pt", "1b", 0.5, 0.5, 0], ["Pt", "2g", 0, 0.5, 0.6332], ["Au", "1c", 0.5, 0.5, 0.5], ["As", "1d", 0, 0, 0.5], ["As", "2g", 0, 0.5, 0.8815]], "relaxed_in": "r²SCAN", "starting_structure": "a calculated one from the Alexandria database"}, "ground_state": {"method": "r²SCAN", "program": "dft", "energy_above_hull_meV_per_atom": 111, "magnetic_order": "none"}, "notes_on_the_results": {"notes": ["In 10²¹ V/m², Vzz comes out as +11.2 (asymmetry 0.00) at Pt1, +12.3 (asymmetry 0.00) at Pt2 and +10.6 (asymmetry 0.64) at Pt3. That isn't given as a value, since it's what is left of large parts that cancel, on which our codes have disagreed.", "By Löwdin's projections in the DFT code, Au's d orbitals hold 9.70 electrons, and dxy + dx²−y² − (dxz + dyz)/2 − dz² is −0.01, with z along the axis of Vzz. These counts move charge from anions to cations, so they compare only between sites with like neighbours, and to about 0.03 electron. A positive imbalance makes Vzz more positive, but uneven p orbitals, which aren't counted, often outweigh it.", "The gradient at Au is less sure than the known error says. Those of linear gold(I) were 11 to 38% too small, and those of square-planar gold(III) up to 1.9 mm/s off, most of all where the measured one is near zero.", "At Ba, As1 and As2, a coarser mesh of k-points may change the gradient by up to a quarter, or by 0.04 × 10²¹ V/m² where it is small."]}, "run_times": {"this_property": ["r²SCAN single point with electric field gradients (10 atoms, 1,800 k-points): 2.2 min on 4 vCPUs (Intel Xeon).", "r²SCAN single point with electric field gradients on a coarser k-mesh as a check (10 atoms, 968 k-points): 87 s on 4 vCPUs (Intel Xeon).", "r²SCAN single point (10 atoms, 432 k-points): 2.2 min on 4 vCPUs (Intel Xeon).", "Together these used 23 vCPU-minutes."]}}